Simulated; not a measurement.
{"formula": "CrNb3S6", "space_group": "P6_322", "property": "surface energy and work function", "of": {"face": "(0 0 0 1)", "terminations": ["Cr, with 3 S at 1.48 Å beneath it as cut", "3 S, with 3 Nb at 1.57 Å beneath it as cut"]}, "method": {"name": "r²SCAN on a slab", "program": "dft", "known_error": "In our r²SCAN tests on four faces of Fe and Ni, work functions were 0.25 to 1.0 eV too low, and Fe's mean surface energy matched measurement; other magnets' are untested."}, "notes": ["Those differ slightly, which adds to the error of any difference between the runs, and can by itself fail a check.", "The slab was started in the crystal's magnetic order, and no other was tried at the face.", "The surface stress is rough: in our test on one face of a metal, it went from 0.8 to 1.9 N/m with the mesh and the thickness.", "The moments are sizes, for each element's outermost atoms, however deep those lie. Each is within a sphere whose radius is about 0.4 of its atom's shortest bond, so a change in that bond at the face changes the value by that alone.", "The cut breaks 10.3 Cr–S (2.42 Å) and 3.4 Cr–Nb (3.10 Å) bonds per nm², for the two new faces together.", "The slab's two sides differ, so its energy and stress are their means, and any pair of numbers is in the order of the terminations.", "The slab is bare and stoichiometric. A learned potential (PET-OMat) chose its cut and starting positions, from which r²SCAN relaxed it, with its middle held. A reconstruction may have been missed, and no other thickness was tried.", "The remaining notes are on the crystal's structure and ground state.", "Without a U, r²SCAN can turn an insulating sulfide or selenide with moments into a metal, as r²SCAN did GaV₄S₈ in our tests, though most such metals had no gap in HSE06 either.", "r²SCAN can give a metal moments that are too large, or that the real one lacks, and can choose the wrong order."], "structure": {"cell": {"a": 5.786, "c": 12.206}, "sites": [["Cr", "2c", "1/3", "2/3", 0.25], ["Nb", "2a", 0, 0, 0], ["Nb", "4f", "1/3", "2/3", 0.5036], ["S", "12i", 0.0035, 0.3349, 0.1288]], "relaxed_in": "r²SCAN", "starting_structure": "a calculated one from the Materials Project", "slab": {"atoms": 20, "thickness_A": 12.2, "surface_cell": {"a": 5.79, "b": 5.79, "gamma": 120.0}}}, "values": {"mean_surface_energy_J_per_m2": 0.83, "work_function_eV": [3.18, 6.14], "mean_tensile_surface_stress_averaged_over_directions_N_per_m": -0.5, "outer_atoms_move_out_from_slab_middle_A": [{"Cr": -0.15}, {"S": -0.03}], "moment_within_spheres_of_topmost_atoms_μB": [{"Cr": 3.61}, {"Cr": 2.78}], "their_moment_within_spheres_in_the_crystal_μB": [{"Cr": 2.84}, {"Cr": 2.84}]}, "ground_state": {"method": "r²SCAN", "program": "dft", "energy_above_hull_meV_per_atom": 0, "magnetic_order": "ferromagnetic"}, "notes_on_the_results": {"notes": ["Another cut of this face gives 0.76 J/m²."]}, "run_times": {"this_property": ["The learned potential PET-OMat, first guess at the structure, which DFT may not use (20 atoms): 10 s on 4 vCPUs (Intel Xeon).", "The learned potential PET-OMat, screening and relaxations of candidate slabs, 4 runs: from 46 s (at most 96 atoms, 1 face) to 3.1 min (at most 96 atoms, 8 faces) on 16 vCPUs, summing to 6.5 min.", "r²SCAN relaxation in a fixed cell, 4 runs (spin-polarised, cell with vacuum): from 26 s (20 atoms, 49 k-points, 4 steps) to 3.4 min (60 atoms, 21 k-points, 7 steps) on 16 vCPUs (AMD EPYC), summing to 8.7 min.", "r²SCAN single point, 10 runs (spin-polarised): from 43 s (20 atoms, 100 k-points, cell with vacuum) to 7.7 min (60 atoms, 40 k-points, cell with vacuum) on 16 vCPUs (AMD EPYC), summing to 34 min.", "r²SCAN relaxation in a fixed cell, 2 runs (60 atoms, 21 k-points, spin-polarised, cell with vacuum): 45 min (6 steps) and 79 min (8 steps) on 16 vCPUs (AMD EPYC).", "Together these used 46 vCPU-hours.", "These runs were for 6 cuts of its faces together."]}}